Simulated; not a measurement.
{"film": "amorphous In–Ga–Zn oxide (In:Ga:Zn = 1:2:1)", "defect": "a proton", "series": "Protons in whole cells of amorphous In–Ga–Zn oxides, from film to film", "method": "Plane-wave PAW DFT in our DFT code, at the one k-point (¼, ¼, ¼) and at the film's own fixed lattice. r²SCAN found the structures, with the middle of a smooth cutoff at 330 eV in the searches and then at 540 eV. HSE06, DD-PBE0 and HISS are single points at those structures, at 510 eV. DD-PBE0 has 1/ε∞ = 0.287 of exact exchange, by the film's calculated ε∞, and HISS is a double range-separated hybrid. An even number of electrons was relaxed without spin, and then tested for a lower magnetic state in r²SCAN, but not in the hybrids. \"HSE06, relaxed\" has each structure converged again in HSE06. The search alone was at the k-point (½, ½, ½). A site is named by the metals about its O in the perfect film. The proton was relaxed from three starts on every O, and from more on the lower ones, with no anneal of the film. The hydride was relaxed in holes throughout the cell, and again about the lowest. A minimum or a hop wasn't kept if its atoms that move over 0.5 Å are 20 or more, and form a chain across the cell, and so join their own images. A glass can relax for good when it's disturbed. So at low or limiting minima the defect was undone and the film relaxed, and any gain of over 0.05 eV was added back there, and at each minimum that is nearer to that film than to the first. That test can miss a gain, so a low site may still owe some of its depth to one. It can also find a gain that a form hadn't taken, which puts that form too high. At −1, H was also searched throughout the cell as a hydroxyl beside two electrons that metals trap, mostly by drawing two metals together as the O between them made way. That search was at (¼, ¼, ¼), and passed over any form whose undoing left the glass itself lower. Each such form has its own correction for images. It had no hops, so how fast it arises is unknown. The table's energies are r²SCAN single points at 540 eV on the search's structures. An O's lowest minimum may also be one that the search for hops came upon, and the low sites were searched hardest. The cell's lowest were relaxed again at 540 eV. A linear fit of ours, of the hybrids' energies to interatomic distances, then picked any further minima of charge +1 that a hybrid might put under the lowest, and up to three of those were converged too. One was passed over if it lay in another relaxed film, or if its own or a neighbour's undoing showed a gain in r²SCAN, or by that fit one of over half its depth in a hybrid. No value is the fit's. A formation energy has the Fermi level at the same method's conduction edge, with the atoms at rest, counts O from ½O₂ and H from ½H₂, and has Kumagai and Oba's correction for a charge's images, as the mean over the cell's converged structures at that charge. The level is the Fermi level at which the lowest forms that were found at the two charges tie, wherever they lie in the cell. It's counted from that edge, so one in the gap is negative. Lengths, charges and harmonic wavenumbers are r²SCAN's. In, Ga and Zn count as bonded to O within 2.65, 2.35 and 2.5 Å, and to H within 2.45, 2.2 and 2.25. A bond to O is broken or made if it passes that by 0.15 Å on both sides.", "film's_making": "The film is modelled by 8 cubic, periodic and stoichiometric cells of 171 atoms, with no surface and no hydrogen of their own. A learned potential cooled each from a melt, at 10 K/ps from 1,900 to 700 K, at no pressure. r²SCAN relaxed the cells to zero pressure, though a cube keeps a shear stress of about 1 GPa, and aged them: it put a vacancy (neutral, and +2) or a proton at each O, or a hydride beside each metal atom, relaxed, undid that and relaxed again, and kept any form that was over 0.04 eV lower with no O–O or metal–metal bond. A wider search can still find lower ones. A sputtered or ALD film isn't made so, and its structure may differ.", "known_errors": "In six cells of different compositions, r²SCAN's search for the proton went on with more starts at every O and about 70% more hops, which lowered the lowest site in one, by 0.06 eV. An anneal by a learned potential, of 32 ps at up to 900 K, then led to a deeper site in two, by 0.12 and 0.18 eV (9 and 15% of the long-range barrier), or in all six, by up to 0.5, if changes that span the cell count. None of those cells was of lowered density. Some of a site's depth in a hybrid may be a gain of the film's that r²SCAN lacks. The remaining tests were of defects at single sites in such films. Forms in five compositions were relaxed again in cells eight times as large, in r²SCAN at the lower cutoff and with no new search. Some bare vacancies then gave their electrons to the band, and fell by 0.4 to 1.5 eV (30% of r²SCAN's gap or more), so the small cell can hold forms that a film wouldn't. They were all three neutral ones whose filled level lay within 0.3 eV of the conduction edge, three of 13 from there to 0.7, and seven of nine at +1 within 0.6, but none of 13 deeper forms. With electrons kept at the defect, 39 levels moved by 0.05 eV (root mean square; 4% of that gap), and 81 formation energies by 0.06, but 20 others, in which more than five atoms move over 0.5 Å, by 0.18 (15%). At the same structures, 16 r²SCAN levels differed in VASP by 0.04 eV, and 40 formation energies by 0.07 (root mean squares; 3 and 5% of the gap). From each method's conduction edge, 29 levels lay on average 0.57 eV higher in r²SCAN than in the RPA with G₀W₀'s edge, and 0.40 higher in HSE06 (19 and 14% of G₀W₀'s gap). DD-PBE0's and HISS's differed from the RPA's by 2 and 5% of it (root mean squares), though their gaps are 17% wider. Those tests were made before the hydroxyl was searched at −1. With about twice the starts its energy stayed within 0.05 eV at 17 of 24 sites, fell at six, by up to 0.3 eV (about 25% of r²SCAN's gap), and rose at one, by 0.4. A site then also starts from the whole cell's other minima, which lowered about one in eight, by a median of 0.3 eV and up to 1.2. Others may be missed by as much. In cells eight times as large, 20 forms with two electrons trapped beside one H were relaxed again too. Five of the nine whose filled level lay over r²SCAN's conduction edge or within 0.3 eV of it gave them to the band, but none of 11 deeper ones. With their electrons kept, their levels moved by 0.05 eV (root mean square; 3% of r²SCAN's gap). With the hydroxyl, 13 r²SCAN levels differed in VASP by 0.02 eV (2% of the gap), and 11 lay on average 0.57 eV over the RPA's, HSE06's 0.36 over, DD-PBE0's 0.04 under and HISS's 0.06 over (19, 12, 1 and 2% of G₀W₀'s gap). The correction for images puts its whole charge at the H, which by a model of two point charges lowers its level by about 0.02 eV.", "lab_check": "We found no measured thermodynamic level or formation energy of this defect in an amorphous film, so those and their trends with composition are unchecked. r²SCAN and HSE06 make H a shallow donor in crystalline ZnO, In₂O₃ and β-Ga₂O₃, as H or muonium is observed to be, while DD-PBE0 and HISS put its (+1/−1) level 0.3 eV under β-Ga₂O₃'s conduction edge. In dense amorphous InGaZnO₄ each method makes the lowest H⁺ stabler than the lowest H⁻ up to the conduction edge, in all eight cells, and in HSE06 no neutral atom was stable at any of 58 sites, as measured carriers and muons imply. A hydroxyl beside two trapped electrons, which was searched after that check, is stabler than the cell's lowest H⁺ at the edge in one of them in DD-PBE0 and HISS, and in none in r²SCAN or HSE06. With no bar set, H⁻'s filled level there (at the 50 or so sites where it stood out from the valence band) was on average 27% shallower in HSE06 than a measured state that grows with H but may be OH's, and 3 to 6% deeper in HISS and DD-PBE0. Five of hydrogen's harmonic wavenumbers in crystalline ZnO and In₂O₃ were 5.3% from measured ones in r²SCAN (root mean square, with the stretches' anharmonicity taken out), which just misses our bar of 5%. HSE06's gap of amorphous InGaZnO₄ is 21% under measured ones, and DD-PBE0's and HISS's are 8 to 9% over.", "cell": {"name": "cell 6", "atoms": "In18 Ga36 Zn18 O99", "side_Å": 13.02, "film's_density_g/cm³": 5.66, "defects_per_cm³": "5e+20"}, "table_in_r²SCAN": {"columns": "the O and its metals; and at its lowest minimum, H's distances to that O and to the next in Å, the furthest move of an atom of the film in Å, and the energy. Energies are in eV, over the table's lowest.", "rows": ["72 InGaZn 0.976 2.48 0.3 1.14", "73 In3 1.031 1.49 0.5 0.08", "74 In2GaZn 0.977 1.93 0.7 0.41", "75 In2Zn2 0.984 1.88 0.8 0.32", "76 Ga2Zn 0.991 1.80 0.2 1.19", "77 In2Ga 1.026 1.56 0.3 0.90", "78 In2Ga2 0.998 1.70 0.6 1.03", "79 GaZn2 0.994 1.65 0.8 0.83", "80 InGa2 0.985 2.01 0.6 1.40", "81 In2Zn2 0.974 1.97 0.7 1.43", "82 In2Zn2 0.974 1.99 0.5 1.00", "83 In2Ga 1.006 1.60 0.4 0.48", "84 In3 0.969 2.21 0.2 0.73", "85 Ga2Zn 1.046 1.55 0.3 0.85", "86 InGa2 0.983 1.78 1.0 0.52", "87 Ga2Zn 0.983 1.99 1.3 0.90", "88 In2Zn 0.982 1.90 0.3 0.55", "89 InGa2 0.999 1.77 0.4 1.43", "90 Ga2Zn 0.977 2.24 0.6 0.92", "91 In3Zn 0.971 2.17 1.0 0.07", "92 InGa2 1.004 1.77 0.9 1.19", "93 InGa2Zn 0.977 2.21 0.6 1.56", "94 InGa2 1.040 1.58 0.7 1.24", "95 GaZn2 0.993 1.89 0.6 0.53", "96 InGa2Zn 0.971 2.25 0.5 1.41", "97 InGa2 0.977 2.17 0.3 0.77", "98 InGaZn2 0.969 2.61 1.8 0.97", "99 InGaZn 0.974 2.29 0.9 0.49", "100 InGaZn 1.014 1.56 1.0 0.07", "101 InGaZn 1.008 1.54 1.0 0.75", "102 InGaZn2 1.040 1.49 0.6 1.05", "103 InGaZn2 0.971 2.51 0.6 1.43", "104 InGaZn2 0.969 2.24 1.0 0.71", "105 InGa2 1.027 1.53 0.3 0.92", "106 InGa2 0.974 2.52 0.4 1.32", "107 InGa2 0.972 1.93 1.0 0.70", "108 In2GaZn 0.979 1.83 1.1 0.97", "109 Ga2Zn 0.981 1.80 0.9 0.97", "110 InGaZn 0.999 1.76 0.3 1.21", "111 InGa2 0.989 1.78 0.9 0.87", "112 Ga3 1.058 1.51 0.3 1.53", "113 Ga2Zn 0.982 2.16 0.7 1.18", "114 InGa2 0.984 2.02 0.3 1.07", "115 InGa2Zn 0.966 2.56 1.0 1.12", "116 Ga3 1.016 1.58 0.4 0.08", "117 InGa2 1.012 1.65 0.3 1.07", "118 InGa2 0.983 1.87 0.7 0.53", "119 InGa2 1.000 1.66 0.8 0.68", "120 Ga3 0.979 2.31 0.7 0.95", "121 InGa2 1.019 1.66 0.9 0.46", "122 Ga2Zn 0.973 2.49 0.7 0.93", "123 Ga3 0.983 2.02 0.3 1.92", "124 Ga2Zn2 0.994 1.80 1.0 1.21", "125 Ga2Zn 0.992 1.76 0.8 0.89", "126 Ga2Zn 0.990 1.84 0.5 0.91", "127 Ga2Zn 1.018 1.66 0.3 0.99", "128 InGaZn 0.990 1.74 0.4 0.57", "129 Ga2Zn 0.994 1.74 1.4 0.66", "130 In2Ga 1.040 1.53 0.6 1.21", "131 In3Ga 1.004 1.64 0.7 0.98", "132 InGaZn 0.970 2.04 0.9 0.47", "133 GaZn3 1.082 1.36 1.2 0.24", "134 InGa2Zn 1.030 1.50 0.5 1.56", "135 In2Ga2 0.973 2.00 0.7 1.54", "136 GaZn2 0.980 1.82 0.5 0.52", "137 InGa2 0.983 2.08 0.8 0.42", "138 InGa2 1.020 1.57 1.5 0.88", "139 Ga2Zn 0.983 1.66 0.8 0.79", "140 InGa2 0.969 2.56 1.4 0.70", "141 In2Zn2 1.001 1.65 1.0 1.01", "142 Ga2Zn 0.976 2.50 0.3 1.39", "143 InGa2 0.991 1.66 1.0 0.44", "144 Ga2Zn 0.975 2.29 0.2 1.58", "145 InGaZn 1.021 1.48 0.4 0.00", "146 InGaZn 0.993 1.90 0.3 0.82", "147 InGaZn 0.976 2.10 1.0 0.68", "148 In2Ga 0.977 2.30 0.2 1.67", "149 InGaZn 0.984 2.05 1.4 1.04", "150 InGa2 1.004 1.74 1.1 0.27", "151 In2GaZn 0.976 2.05 0.7 1.40", "152 InGaZn 1.016 1.65 1.0 0.53", "153 InGaZn2 0.976 2.19 1.4 1.21", "154 Ga3 1.005 1.81 0.5 0.89", "155 Ga2Zn 1.014 1.67 0.8 0.52", "156 InGa2 0.971 2.48 0.8 0.95", "157 InGa2Zn 0.980 2.20 0.7 1.12", "158 InGa2 0.988 1.81 1.4 0.78", "159 In2GaZn 0.986 1.74 1.0 0.69", "160 InGa3 1.038 1.48 1.1 0.84", "161 InGaZn 0.977 2.12 0.6 0.28", "162 InGa2 0.971 2.42 1.2 0.58", "163 InGaZn 1.001 1.73 1.0 0.45", "164 GaZn2 0.978 2.31 0.4 0.35", "165 InGaZn 0.984 1.79 0.6 0.91", "166 InGa2Zn 0.979 1.91 0.7 1.21", "167 In2GaZn 0.996 1.64 0.6 0.65", "168 InGa2Zn 0.979 1.83 0.3 1.19", "169 In2Zn 0.975 2.44 0.3 0.27", "170 InGaZn 0.972 2.36 0.3 1.07"], "mean_eV": 0.87, "standard_deviation_eV": 0.4, "mean_by_metals_eV": {"GaZn2": "0.56 at 4 sites", "InGaZn": "0.65 at 16 sites", "In2GaZn": "0.82 at 5 sites", "InGa2": "0.83 at 23 sites", "In2Zn2": "0.94 at 4 sites", "Ga2Zn": "0.98 at 15 sites", "In2Ga": "1.06 at 4 sites", "Ga3": "1.07 at 5 sites", "InGaZn2": "1.08 at 5 sites", "InGa2Zn": "1.31 at 7 sites"}}, "cell's_gap_eV": {"r²SCAN": 1.63, "HSE06": 2.75, "DD-PBE0": 3.81, "HISS": 3.72, "HSE06, relaxed": 2.82}, "lowest_at_charge_+1": [{"site": "O 145 (InGaZn)", "its_metals_in_the_perfect_film_(and_how_many_O_each_has)": "Ga at 1.79 Å (4 O), In at 2.12 Å (6 O), Zn at 2.14 Å (5 O)", "hydrogen_is": "a hydroxyl", "hydrogen": [{"nearest_O_Å": 1.021, "next_O_Å": 1.48, "between_those_O_Å": 2.49, "nearest_O's_metals": "Ga at 1.83 Å (4 O), In at 2.18 Å (6 O)", "Bader_charge_e": 0.63}], "H's_wavenumbers_cm⁻¹": [2630, 1344, 1071], "film's_change": {"furthest_move": "Zn by 0.42 Å", "bonds_broken": "1 Zn–O"}, "atoms_within_3.5_Å_xyz": "H 0.00 0.00 0.00; O 0.40 0.89 0.31; O -0.67 -1.14 -0.66; Ga -1.08 1.96 0.32; Zn 1.20 -1.94 -0.74; O 1.33 -1.68 1.17; In 1.74 0.22 1.90; In -1.46 -0.13 -2.27; Ga -1.68 -2.09 0.51; O -2.28 1.33 -0.91; O -1.96 -0.93 1.94; O 2.49 -0.77 -1.51; Zn 1.92 0.98 -2.17; O -0.04 1.46 -2.81; O 0.27 0.81 3.29; O -1.98 1.93 1.98; Ga -1.49 0.45 3.05", "formation_energy_eV": {"r²SCAN": -1.01, "HSE06": -0.8, "DD-PBE0": -0.35, "HISS": -0.4, "HSE06, relaxed": -0.76}}, {"site": "O 145 (InGaZn)", "its_metals_in_the_perfect_film_(and_how_many_O_each_has)": "Ga at 1.79 Å (4 O), In at 2.12 Å (6 O), Zn at 2.14 Å (5 O)", "hydrogen_is": "a hydroxyl", "hydrogen": [{"nearest_O_Å": 0.99, "next_O_Å": 1.71, "between_those_O_Å": 2.67, "nearest_O's_metals": "Ga at 1.86 Å (5 O), In at 2.17 Å (6 O)", "Bader_charge_e": 0.63}], "H's_wavenumbers_cm⁻¹": [3216, 1151, 822], "film's_change": {"furthest_move": "Ga by 1.48 Å", "move_over_0.5_Å": "2 Ga and 1 O", "bonds_broken": "2 Ga–O and 1 Zn–O", "bonds_made": "3 Ga–O"}, "atoms_within_3.5_Å_xyz": "H 0.00 0.00 0.00; O 0.05 -0.99 0.05; O -0.30 1.57 -0.60; Ga -1.69 -1.64 0.23; Zn 1.58 1.78 -0.98; In 1.44 -1.89 1.44; O 2.57 0.10 -1.27; Ga -1.17 2.59 0.64; Zn -0.66 1.27 -2.55; O -2.39 -0.47 1.69; O 2.26 -0.04 2.00; O -2.69 -1.07 -1.21; Zn 1.61 -1.10 -2.57; O -0.37 -0.65 -3.18; O -0.52 2.22 2.34; O 0.05 -1.46 2.95", "formation_energy_eV": {"r²SCAN": -0.97, "HSE06": -0.71, "DD-PBE0": -0.25, "HISS": -0.22, "HSE06, relaxed": -0.69}}, {"site": "O 91 (In3Zn)", "its_metals_in_the_perfect_film_(and_how_many_O_each_has)": "Zn at 1.95 Å (4 O), In at 2.18 Å (5 O), In at 2.19 Å (6 O), In at 2.33 Å (6 O)", "hydrogen_is": "a hydroxyl", "hydrogen": [{"nearest_O_Å": 0.971, "next_O_Å": 2.17, "between_those_O_Å": 3.07, "nearest_O's_metals": "Zn at 2.00 Å (5 O), In at 2.32 Å (6 O), In at 2.54 Å (6 O)", "Bader_charge_e": 0.57}], "H's_wavenumbers_cm⁻¹": [3624, 924, 645], "film's_change": {"furthest_move": "Zn by 0.99 Å", "move_over_0.5_Å": "1 Zn, 3 O and 2 In", "bonds_broken": "2 In–O, 1 Ga–O and 2 Zn–O", "bonds_made": "2 In–O, 1 Ga–O and 2 Zn–O"}, "atoms_within_3.5_Å_xyz": "H 0.00 0.00 0.00; O 0.61 -0.65 0.39; O -0.77 1.23 -1.60; Zn -0.23 -2.44 0.09; O 1.60 2.04 0.34; In 2.70 0.21 -0.13; Ga -0.02 2.69 -0.67; Ga 0.39 0.41 -2.75; Ga 0.92 1.87 2.04; O -2.18 -1.91 -0.33; O -2.78 1.06 0.31; O 2.09 -0.12 -2.18; Ga -2.84 -0.69 0.93; O -0.68 2.80 1.27; O 0.35 0.51 3.11; O -0.26 -1.29 -2.90; In 1.20 -1.33 2.76; O 2.82 0.09 1.96", "formation_energy_eV": {"r²SCAN": -0.94, "HSE06": -0.8, "DD-PBE0": -0.4, "HISS": -0.54, "HSE06, relaxed": -0.77}}], "lowest_H⁻_at_charge_−1,_from_170_starts": [{"hydrogen_is": "H on metal", "hydrogen": [{"nearest_O_Å": 2.488, "its_metals": "Zn at 1.63 Å (3 O), Ga at 1.80 Å (4 O)", "Bader_charge_e": -0.45}], "H's_wavenumbers_cm⁻¹": [1649, 885, 764], "film's_change": {"furthest_move": "O by 1.37 Å", "move_over_0.5_Å": "1 O", "bonds_broken": "1 Zn–O", "bonds_made": "1 Ga–O"}, "atoms_within_3.5_Å_xyz": "H 0.00 0.00 0.00; Zn 0.55 -1.03 -1.13; Ga -1.51 -0.15 0.96; O -2.32 0.47 -0.77; O -0.56 -1.45 1.98; O -1.24 1.38 1.97; Ga 1.17 -1.96 1.65; O 1.39 -2.47 -0.08; O -0.98 -1.74 -2.23; O 1.78 -0.18 -2.40; O -0.46 3.22 0.22; Ga -2.09 -0.29 -2.49; O 2.65 -0.93 1.98", "formation_energy_eV": {"r²SCAN": 0.83, "HSE06": 0.72, "DD-PBE0": 0.28, "HISS": 0.41, "HSE06, relaxed": 0.69}}, {"hydrogen_is": "H on metal", "hydrogen": [{"nearest_O_Å": 2.411, "its_metals": "Ga at 1.59 Å (4 O)", "Bader_charge_e": -0.43}], "H's_wavenumbers_cm⁻¹": [1772, 961, 602], "film's_change": {"furthest_move": "Ga by 0.38 Å"}, "atoms_within_3.5_Å_xyz": "H 0.00 0.00 0.00; Ga 1.38 -0.67 -0.41; Ga -0.07 1.79 -1.49; O 1.44 0.79 -1.76; O 0.09 2.50 0.26; O -0.54 0.12 2.52; O 1.25 -1.83 1.36; Ga -0.67 -1.63 1.94; O -0.93 -2.54 0.38; O 1.22 -2.17 -1.47; O -1.46 1.14 -2.49; O 3.25 -0.42 -0.18; O 2.36 1.30 1.88; Ga 1.88 2.66 0.72", "formation_energy_eV": {"r²SCAN": 0.85, "HSE06": 0.7, "DD-PBE0": 0.24, "HISS": 0.32, "HSE06, relaxed": 0.66}}], "level_(+1/−1)_with_H⁻_alone_at_−1,_from_the_conduction_edge_eV": {"r²SCAN": 0.92, "HSE06": 0.75, "DD-PBE0": 0.32, "HISS": 0.43, "HSE06, relaxed": 0.71}, "methods_agree_on_its_sign": true, "lowest_hydroxyls_beside_two_trapped_electrons_at_charge_−1,_from_388_starts": [{"hydrogen_is": "a hydroxyl", "hydrogen": [{"nearest_O_Å": 0.969, "next_O_Å": 1.94, "between_those_O_Å": 2.48, "nearest_O's_metals": "Ga at 1.88 Å (5 O), Ga at 1.98 Å (5 O)", "Bader_charge_e": 0.59}], "trapped_electrons": {"of_the_highest_filled_level": "In with 3 O has 21% (and gains 0.70 e), In with 4 O has 13% (and gains 0.46 e)", "closest_of_those_metals": "In–In at 2.84 Å, against 3.60 in the perfect film"}, "H's_wavenumbers_cm⁻¹": [3662, 1028, 626], "film's_change": {"furthest_move": "O by 3.67 Å", "move_over_0.5_Å": "5 O, 2 Zn and 3 In", "bonds_broken": "4 In–O, 1 Ga–O and 3 Zn–O", "bonds_made": "1 In–O, 3 Ga–O and 2 Zn–O"}, "atoms_within_3.5_Å_xyz": "H 0.00 0.00 0.00; O 0.96 -0.02 0.13; O -0.95 0.49 1.62; Ga 0.85 0.33 2.07; Ga 1.67 -0.78 -1.44; O -0.02 -1.44 -1.98; O -1.36 1.29 -1.70; Zn -1.85 -0.63 -2.02; Zn -1.68 2.18 1.14; In 0.52 2.40 -1.78; Ga -0.13 -2.97 -0.90; O -0.21 -2.95 0.95; O 1.95 0.97 -2.21; O 1.96 1.86 1.78; Zn -2.30 -0.68 2.22; O 1.94 -2.62 -0.63; O 1.89 -1.13 2.55", "formation_energy_eV": {"r²SCAN": 0.29, "HSE06": 0.06, "DD-PBE0": -0.37, "HISS": -0.12, "HSE06, relaxed": 0.03}, "notes": ["It came from the search at a single site, whose runs are in that one's record.", "The film doesn't go back once this form is undone, but in r²SCAN stays 2.07 eV over where it began, which could hide a gain of its own."]}, {"hydrogen_is": "a hydroxyl", "hydrogen": [{"nearest_O_Å": 0.968, "next_O_Å": 2.4, "between_those_O_Å": 3.26, "nearest_O's_metals": "Ga at 1.87 Å (4 O), Zn at 1.99 Å (3 O)", "Bader_charge_e": 0.6}], "trapped_electrons": {"of_the_highest_filled_level": "In with 3 O has 26% (and gains 0.81 e), Zn with 3 O has 19% (and gains 0.37 e)", "closest_of_those_metals": "In–Zn at 2.53 Å, against 3.43 in the perfect film"}, "H's_wavenumbers_cm⁻¹": [3700, 876, 516], "film's_change": {"furthest_move": "Zn by 1.64 Å", "move_over_0.5_Å": "1 Zn, 4 O and 1 Ga", "bonds_broken": "2 In–O and 2 Zn–O", "bonds_made": "1 In–O, 1 Ga–O and 2 Zn–O"}, "atoms_within_3.5_Å_xyz": "H 0.00 0.00 0.00; O 0.39 0.38 -0.80; O -0.16 -1.84 1.53; Ga -0.73 1.24 -2.03; Zn 1.75 1.78 -0.41; O -2.43 0.99 -1.43; O 2.14 -2.09 -0.40; O 1.84 0.52 2.39; Ga 1.18 -1.22 2.65; In 0.69 -3.39 0.27", "formation_energy_eV": {"r²SCAN": 0.61, "HSE06": 0.31, "DD-PBE0": -0.14, "HISS": 0.01, "HSE06, relaxed": 0.26}, "notes": ["The film doesn't go back once this form is undone, but in r²SCAN stays 0.23 eV over where it began, which could hide a gain of its own."]}, {"hydrogen_is": "a hydroxyl", "hydrogen": [{"nearest_O_Å": 0.993, "next_O_Å": 1.69, "between_those_O_Å": 2.63, "nearest_O's_metals": "Ga at 1.82 Å (4 O), Zn at 2.02 Å (4 O)", "Bader_charge_e": 0.62}], "trapped_electrons": {"of_the_highest_filled_level": "In with 2 O has 38% (and gains 0.97 e)"}, "H's_wavenumbers_cm⁻¹": [3153, 1035, 980], "film's_change": {"furthest_move": "In by 1.90 Å", "move_over_0.5_Å": "1 In", "bonds_broken": "2 In–O and 1 Zn–O", "bonds_made": "1 In–O and 1 Ga–O"}, "atoms_within_3.5_Å_xyz": "H 0.00 0.00 0.00; O 0.16 0.33 0.92; O 0.42 -0.59 -1.52; Zn 2.06 -0.32 1.13; Ga -0.71 -0.56 2.26; Ga 0.88 -2.27 -0.97; O 1.45 -2.15 0.76; O -2.13 -1.36 1.34; O -2.51 0.52 -1.61; In -1.02 -0.24 -3.02; In -1.65 2.70 -1.10; O -1.44 2.89 1.06; O 1.01 3.13 -0.93", "formation_energy_eV": {"r²SCAN": 0.72, "HSE06": 0.55, "DD-PBE0": 0.18, "HISS": 0.54, "HSE06, relaxed": 0.51}, "notes": ["Here, in r²SCAN, the highest filled level lies over the conduction edge or within 0.3 eV of it, so in a larger cell the band may take its electrons."]}, {"hydrogen_is": "a hydroxyl", "hydrogen": [{"nearest_O_Å": 0.972, "next_O_Å": 2.08, "between_those_O_Å": 2.63, "nearest_O's_metals": "Zn at 2.09 Å (3 O), Zn at 2.12 Å (4 O), In at 2.19 Å (6 O)", "Bader_charge_e": 0.59}], "trapped_electrons": {"of_the_highest_filled_level": "In with 3 O has 26% (and gains 0.77 e), Zn with 3 O has 16% (and gains 0.26 e)", "closest_of_those_metals": "In–Zn at 2.67 Å, against 3.36 in the perfect film"}, "H's_wavenumbers_cm⁻¹": [3636, 875, 727], "film's_change": {"furthest_move": "O by 1.35 Å", "move_over_0.5_Å": "1 O and 1 Zn", "bonds_broken": "1 In–O", "bonds_made": "1 Zn–O"}, "atoms_within_3.5_Å_xyz": "H 0.00 0.00 0.00; O 0.18 0.95 -0.05; O 0.43 -0.85 1.85; Zn -0.01 1.16 2.06; O -2.28 -0.04 -0.67; Zn -1.35 1.54 -1.34; In 2.33 1.40 -0.01; O 2.83 -0.18 -1.43; Ga 2.08 -1.64 1.77; O 0.86 -2.09 -2.32; Ga -2.23 -1.24 -2.02; O 1.51 2.34 1.77; Ga 2.36 -1.98 -1.32; O 3.12 -0.21 1.35", "formation_energy_eV": {"r²SCAN": 0.73, "HSE06": 0.52, "DD-PBE0": 0.11, "HISS": 0.31, "HSE06, relaxed": 0.47}, "notes": ["Here, in r²SCAN, the highest filled level lies over the conduction edge or within 0.3 eV of it, so in a larger cell the band may take its electrons."]}], "that_level_with_the_lower_of_H⁻_and_a_hydroxyl_beside_two_trapped_electrons_eV": {"r²SCAN": 0.65, "HSE06": 0.43, "DD-PBE0": 0.02, "HISS": 0.21, "HSE06, relaxed": 0.4}, "methods_agree_on_that_one's_sign": true, "notes": ["The defect was undone at 52 minima of charge +1, and the film gained under 0.05 eV at each.", "At 540 eV, 1 of the search's low minima became the same structure as another, which is counted once."], "run_times": ["rough r²SCAN relaxations of a search, in our DFT code, 182 runs (171 to 172 atoms): 102 to 3,677 s each on 4 vCPUs (AMD EPYC, Intel Xeon).", "r²SCAN single points at the search's sites, with the search for lower states, in our DFT code, 5 runs (172 atoms): 23 to 130 s each on one H200.", "r²SCAN relaxation and single point, in our DFT code, 11 runs (172 atoms): 13 to 25 s each on one H200.", "single points in HSE06, DD-PBE0, HISS, with the search for lower states, in our DFT code, 19 runs (171 to 172 atoms): 37 to 75 s each on one H200.", "HSE06 relaxation and single point, in our DFT code, 12 runs (171 to 172 atoms): 21 to 32 s each on one H200.", "r²SCAN relaxation and single point, in our DFT code, 5 runs (171 to 172 atoms): 286 to 653 s each on 8 vCPUs (AMD EPYC, Intel Xeon).", "rough r²SCAN relaxations of a search, in our DFT code (171 atoms): 49 s on 8 vCPUs (AMD EPYC).", "single points in r²SCAN, HSE06, DD-PBE0, HISS, with the search for lower states, in our DFT code (171 atoms): 139 s on one H200.", "single points in HSE06, with the search for lower states, in our DFT code (171 atoms): 38 s on one H200.", "the whole cell's rough r²SCAN force constants, by finite differences, in our DFT code, 15 runs (172 atoms): 125 to 185 s each on one H200.", "r²SCAN saddle search and single point, in our DFT code, 7 runs (172 atoms): 13 to 23 s each on one H200.", "HSE06 saddle search and single point, in our DFT code, 7 runs (172 atoms): 30 to 44 s each on one H200.", "the molecule H₂ in each method, in our DFT code (2 atoms): 43 s on one H200.", "r²SCAN saddle search and single point, in our DFT code, 6 runs (172 atoms): 223 to 546 s each on 8 vCPUs (AMD EPYC, Intel Xeon).", "single points in HSE06, DD-PBE0, HISS, with the search for lower states, in our DFT code, 9 runs (172 atoms): 40 to 67 s each on one H100.", "HSE06 saddle search and single point, in our DFT code, 6 runs (172 atoms): 31 to 42 s each on one H100.", "the whole cell's rough r²SCAN force constants, by finite differences, in our DFT code, 6 runs (172 atoms): 132 to 178 s each on one H100.", "r²SCAN force constants by finite differences, in our DFT code, 10 runs (172 atoms): 14 to 22 s each on one H200.", "HSE06 relaxation and single point, in our DFT code, 3 runs (172 atoms): 27 to 36 s each on one H100.", "r²SCAN force constants by finite differences, in our DFT code, 3 runs (172 atoms): 532 to 796 s each on 8 vCPUs (AMD EPYC, Intel Xeon)."]}